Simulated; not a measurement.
{"formula": "Gd10C4Cl17", "space_group": "P-1", "property": "band gap and magnetic moments under pressure", "method": {"name": "r²SCAN+rVV10, from cells of slightly less and more volume with the shape and atoms relaxed, at 0 K", "program": "dft", "known_error": "In our tests of r²SCAN on nine mostly stiff crystals without moments, the gap's dE/d ln V was on average 1.0 eV from the measured one and its dE/dP 7 meV per GPa, though a soft crystal's error per GPa can be many times that, and those tests say nothing of a magnet's slopes."}, "notes": ["The remaining notes are on the crystal's structure and ground state.", "r²SCAN+rVV10 can choose the wrong magnetic order, or give one to a crystal that really has none."], "caution": "Some of these results are doubtful; see the notes after them.", "structure": {"cell": {"a": 8.486, "b": 9.148, "c": 11.427, "alpha": 104.58, "beta": 96.06, "gamma": 111.36}, "sites": [["Gd", "2i", 0.0758, 0.9195, 0.7667], ["Gd", "2i", 0.2008, 0.5895, 0.8062], ["Gd", "2i", 0.3485, 0.0144, 0.0616], ["Gd", "2i", 0.4063, 0.8667, 0.6343], ["Gd", "2i", 0.4938, 0.2866, 0.8419], ["C", "2i", 0.3237, 0.859, 0.8357], ["C", "2i", 0.3946, 0.029, 0.842], ["Cl", "1a", 0, 0, 0], ["Cl", "2i", 0.1079, 0.4048, 0.2535], ["Cl", "2i", 0.0971, 0.8458, 0.5318], ["Cl", "2i", 0.159, 0.2542, 0.7859], ["Cl", "2i", 0.1821, 0.677, 0.0573], ["Cl", "2i", 0.261, 0.0873, 0.2922], ["Cl", "2i", 0.2975, 0.5366, 0.5905], ["Cl", "2i", 0.4524, 0.367, 0.0904], ["Cl", "2i", 0.4658, 0.8117, 0.3907]], "relaxed_in": "r²SCAN+rVV10", "starting_structure": "a calculated one from the Open Quantum Materials Database"}, "values": {"gap_slope_with_pressure_meV_per_GPa": -27.0, "gap_slope_with_log_volume_eV": 0.76, "least_direct_gap_slope_with_log_volume_eV": 0.8, "log_moment_slope_with_log_volume": 0.02, "hydrostatic_bulk_modulus_GPa": 28.1}, "ground_state": {"method": "r²SCAN+rVV10", "program": "dft", "energy_above_hull_meV_per_atom": 0, "band_gap_eV": 1.01, "magnetic_order": "antiferromagnetic"}, "notes_on_the_results": {"notes": ["With 2% less and more volume (steps of 0.02 in ln V), and the shape and atoms relaxed, in the same magnetic order, the pressure changes by +0.60 and −0.52 GPa, which is a bulk modulus of 28.1 GPa. Each 1% of volume changes a by 0.27%, b by 0.22% and c by 0.35%, and the angles too.", "The r²SCAN+rVV10 gap changes by −16 meV when squeezed and by +14 meV when stretched, so dE/d ln V is 0.76 eV and dE/dP is −27.0 meV per GPa.", "The least direct gap changes by −17 meV when squeezed and by +15 meV when stretched, so its dE/d ln V is 0.80 eV and its dE/dP is −28.5 meV per GPa.", "The integral of the spin density's size, which is 2.34 μB per atom, changes by −0.03% when squeezed and by +0.03% when stretched, so d ln m/d ln V is 0.02.", "A slope of under 1 eV in the volume is within the method's error, so even its sign is unsure.", "The remaining notes are on the crystal's structure and ground state.", "In rougher runs, whose k-points may differ, another magnetic order lies only 2.4 meV per Gd above the one that is given, and has a gap in r²SCAN+rVV10 that is about 0.3 eV narrower.", "At its size, the gap in r²SCAN+rVV10 is typically 20 to 40% too narrow, by our tests, and can be under half the real one."]}, "run_times": {"this_property": ["r²SCAN+rVV10 relaxation in a fixed cell, 11 runs (62 atoms, 36 k-points, spin-polarised): from 3.2 min (3 steps) to 12 min (5 steps) on 16 vCPUs, summing to 84 min.", "r²SCAN+rVV10 single point with band energies, 3 runs (62 atoms, 36 k-points, spin-polarised): from 5.3 min (bands at 42 k-points) to 6.2 min (bands at 41 k-points) on 16 vCPUs (Intel Xeon), summing to 17 min.", "Together these used 27 vCPU-hours."]}}